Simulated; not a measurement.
{"formula": "AgGaS2", "space_group": "I-42d", "property": "the optical frequencies, with the atoms that move in each", "method": {"name": "lattice dynamics at Γ, starting from the crystal as relaxed in rev-vdW-DF2", "program": "VASP 6.6.1", "run_in": "rev-vdW-DF2", "as_run": ["VASP calculated the vibrations at Γ from displacements in rev-vdW-DF2, for the relaxed crystal."], "in_general": "The harmonic frequencies at the zone centre of the primitive cell are calculated in the ground state's own method and magnetic order, for a metal or an insulator. They leave out the longitudinal shift, anharmonicity and the rest of the zone, so they can't show that a crystal is stable. Against 15 or more crystals' measurements, r²SCAN's and HSE06's highest frequency was typically 2 or 3% off, more if soft. Our DFT code gives the force constants, or VASP the forces on displaced atoms, from which our own scripts take them. The scripts impose the crystal's symmetry and the acoustic sum rule, and find the modes."}, "notes": ["VASP calculated the vibrations at Γ from displacements in rev-vdW-DF2, for the relaxed crystal."], "values": {"lowest_optical_vibration_at_Γ_in_cm⁻¹": 29, "highest_vibration_at_Γ_without_the_longitudinal_shift_in_cm⁻¹": 343}, "structure": {"cell": {"a": 5.754, "c": 10.478}, "sites": [["Ag", "4a", 0, 0, 0], ["Ga", "4b", 0, 0, 0.5], ["S", "8d", 0.2848, 0.25, 0.125]], "relaxed_in": "rev-vdW-DF2", "starting_structure": "a measured one from the Crystallography Open Database"}, "notes_on_the_results": {"notes": ["Optical vibrations at Γ in cm⁻¹, each with the element that has the largest share of its kinetic energy: 29 (×2, 80% Ag), 57 (91% Ag), 60 (47% Ag), 93 (×2, 48% Ga), 152 (×2, 59% Ga), 182 (74% Ga), 204 (81% S), 220 (×2, 84% S), 242 (100% S), 279 (100% S), 304 (×2, 61% S), 317 (80% S), 335 (100% S), 341 (81% S), 343 (×2, 82% S). In a polar crystal these are the transverse frequencies.", "Each element's frequency in cm⁻¹, if one of its atoms moved in every primitive cell, all in step, with the other atoms held, as a root mean square over sites and directions: Ag 86, Ga 194 and S 268. The root mean square of all the frequencies at Γ, with the three acoustic ones as zero, is 217 cm⁻¹."]}, "run_times": {"this_calculation": ["VASP, rev-vdW-DF2 forces in one displaced cell for Γ phonons, 24 runs (8 atoms): from 1.8 min (147 k-points) to 14 min (600 k-points) on 16 vCPUs, summing to 2.2 h."]}}